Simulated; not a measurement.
{"formula": "Ca3Si2P4", "space_group": "P2_1/c", "property": "Seebeck coefficient against doping and temperature", "of": {"carriers": "electrons"}, "method": {"name": "Boltzmann equation at a constant relaxation time, on r²SCAN's bands with spin–orbit coupling", "program": "The DFT code and BoltzTraP2 26.3.1", "known_error": "In our only tests with gaps over 1 eV in r²SCAN, on three oxides and TiCoSb, whose gaps reach 2.2 eV, it fell short of all 14 measured coefficients, typically by a third. Our checks add no k-points between the lines that a note describes, so a value can occasionally be off by several times what they show, above all where many bands cross near an edge, as in a supercell."}, "notes": ["Each mass is that of one parabolic band with as many electrons and the same conductivity or Seebeck coefficient. Those are of the electrons alone, and count the undoped crystal's own among them.", "The values without an axis are for grains of all orientations side by side. In so low a symmetry the axes are the conductivity's principal ones, which are found anew at each doping and temperature.", "While one sign of carrier conducts, the coefficient depends on how the relaxation time changes with energy, and not on its length. The second set of values has scattering in proportion to the density of states, which in doped crystals missed measurements by more, nearly always falling short, and sometimes had the wrong sign.", "The highest power factor is sought among the dopings of 10¹⁷ to 10²¹ per cm³ that give the coefficient the carriers' own sign, and leave the Fermi level within 0.5 eV of the gap.", "Doping only moves the Fermi level in the static crystal's bands, which is crude at 10²¹ per cm³. Phonon drag and polarons are left out, and whether the crystal can be so doped or so heated isn't calculated.", "The remaining notes are on the crystal's structure and ground state.", "The gap in r²SCAN is typically 20 to 30% too narrow, by our tests."], "caution": "Some of these results are doubtful; see the notes after them.", "values": {"net_doping_per_cm3": [1e+18, 1e+19, 1e+20, 1e+21], "seebeck_coefficient_microvolt_per_K": {"300 K": [-539, -342, -154, -40], "600 K": [-621, -423, -229, -72], "900 K": [-657, -470, -274, -99]}, "seebeck_coefficient_with_scattering_by_density_of_states_microvolt_per_K": {"300 K": [-501, -305, -124, -28], "600 K": [-583, -385, -193, -51], "900 K": [-608, -431, -237, -70]}, "seebeck_coefficient_by_axis_microvolt_per_K": {"best conducting": {"300 K": [-538, -341, -154, -40], "600 K": [-622, -424, -231, -73], "900 K": [-664, -472, -277, -100]}, "second": {"300 K": [-543, -346, -158, -31], "600 K": [-619, -421, -225, -62], "900 K": [-649, -462, -265, -88]}, "third": {"300 K": [-535, -337, -147, null], "600 K": [-621, -423, -231, null], "900 K": [-652, -478, -284, null]}}, "conductivity_over_relaxation_time_1e18_per_ohm_m_s": {"300 K": [0.051, 0.51, 5.0, 43], "600 K": [0.048, 0.48, 4.8, 42], "900 K": [0.047, 0.46, 4.5, 41]}, "conductivity_over_relaxation_time_by_axis_1e18_per_ohm_m_s": {"best conducting": {"300 K": [0.079, 0.79, 7.8, 70], "600 K": [0.075, 0.75, 7.4, 68], "900 K": [0.073, 0.72, 7.1, 66]}, "second": {"300 K": [0.047, 0.48, 4.8, 36], "600 K": [0.046, 0.46, 4.5, 35], "900 K": [0.043, 0.42, 4.2, 34]}, "third": {"300 K": [0.026, 0.26, 2.5, null], "600 K": [0.024, 0.24, 2.3, null], "900 K": [0.024, 0.23, 2.3, null]}}, "undoped_seebeck_coefficient_microvolt_per_K": {"600 K": -246, "900 K": -240}, "undoped_seebeck_coefficient_with_scattering_by_density_of_states_microvolt_per_K": {"600 K": 210, "900 K": 43}, "undoped_seebeck_coefficient_by_axis_microvolt_per_K": {"best conducting": {"600 K": -484, "900 K": -429}, "second": {"600 K": -364, "900 K": -241}, "third": {"600 K": null, "900 K": null}}, "undoped_conductivity_over_relaxation_time_1e18_per_ohm_m_s": {"600 K": 0.00011, "900 K": 0.0076}, "undoped_conductivity_over_relaxation_time_by_axis_1e18_per_ohm_m_s": {"best conducting": {"600 K": 0.00015, "900 K": 0.01}, "second": {"600 K": 9.5e-05, "900 K": 0.0069}, "third": {"600 K": 8.7e-05, "900 K": 0.0057}}, "undoped_carriers_of_each_sign_per_cm3": {"600 K": 1300000000000000.0, "900 K": 1e+17}, "fermi_level_above_the_conduction_band_bottom_eV": {"300 K": [-0.1, -0.04, 0.04, 0.25], "600 K": [-0.25, -0.13, 0.0, 0.24], "900 K": [-0.42, -0.24, -0.05, 0.23]}, "conductivity_mass_in_electron_masses": {"300 K": [0.55, 0.55, 0.56, 0.65], "600 K": [0.58, 0.58, 0.59, 0.67], "900 K": [0.62, 0.62, 0.62, 0.69]}, "seebeck_mass_in_electron_masses": {"300 K": [1.4, 1.4, 1.4, 1.3], "600 K": [1.3, 1.3, 1.3, 1.2], "900 K": [1.3, 1.3, 1.3, 1.2]}, "highest_power_factor_over_relaxation_time_1e10_W_per_m_K2_s": {"300 K": 12, "600 K": 29, "900 K": 47}, "doping_at_that_power_factor_per_cm3": {"300 K": 1e+20, "600 K": 3e+20, "900 K": 4e+20}, "seebeck_coefficient_at_that_power_factor_microvolt_per_K": {"300 K": -149, "600 K": -150, "900 K": -158}, "gap_of_these_bands_eV": 1.14}, "structure": {"cell": {"a": 7.092, "b": 17.241, "c": 6.931, "beta": 111.77}, "sites": [["Ca", "4e", 0.2168, 0.1837, 0.012], ["Ca", "4e", 0.256, 0.0623, 0.5117], ["Ca", "4e", 0.2613, 0.5581, 0.5046], ["Si", "4e", 0.212, 0.6282, 0.0287], ["Si", "4e", 0.316, 0.7416, 0.9145], ["P", "4e", 0.0102, 0.5615, 0.7563], ["P", "4e", 0.0453, 0.686, 0.2216], ["P", "4e", 0.4927, 0.5681, 0.2389], ["P", "4e", 0.4992, 0.6994, 0.7234]], "relaxed_in": "r²SCAN", "starting_structure": "a calculated one from the Materials Project"}, "ground_state": {"method": "r²SCAN", "program": "dft", "energy_above_hull_meV_per_atom": 0, "magnetic_order": "none"}, "notes_on_the_results": {"notes": ["The undoped crystal's own electrons and holes change the coefficient by 10 μV/K or more up to 10¹⁸ per cm³ at 900 K, and the second set's often at heavier doping and lower temperature too. Those values hang on the gap, and on giving electrons and holes the same relaxation time. r²SCAN usually makes a gap too narrow. HSE06 gives these bands a gap of 1.52 eV.", "The bands have a gap of 1.14 eV, against a gap of 1.14 eV without spin–orbit coupling.", "The sums count the calculated bands' states within 1.2 eV of the band edges, with BoltzTraP2's limit on the Fermi function's argument (fd._FD_XMAX) set to 60. For the second set, our script finds the mean squared velocity at each energy in bins of 0.005 meV, on up to eight randomly shifted k-meshes.", "BoltzTraP2 interpolated the bands from 970 k-points that symmetry leaves distinct, and misses further points near the edges by about 2 meV. The crystal's lattice planes lie up to 17.2 Å apart, so each k-point near a band edge was put on a line of 16 across the zone, at right angles to those planes. As a check, the sums were repeated with lines of half as many, and with a Fourier series that is smoother from one line to the next, each time with other random shifts. That changes the given tables of Seebeck coefficients and conductivities by 5% or less, with a coefficient's size taken as at least 86 μV/K and at most 500. Any that it changes by over 5%, or doesn't give, is null, as is an axis's coefficient wherever its conductivity is. So is any mass or power factor that rests on one, or itself changes by over 10%, or whose best doping isn't settled.", "The undoped values hang on the gap, and the coefficient above all on the assumption that electrons and holes have the same relaxation time. At 600 and 900 K the two sets disagree even in its sign, so the bands alone don't settle it. At 600 K they hold only for a perfect crystal, since a real one's defects can outnumber so few carriers. At 300 K so few carriers cross the gap that they aren't given."]}, "run_times": {"this_property": ["r²SCAN+SOC single point with band energies, 5 runs (36 atoms, 12 k-points): from 16 s (bands at 5 k-points) to 2.0 min (bands at 109 k-points) on 16 vCPUs, summing to 7.2 min.", "r²SCAN+SOC single point with band energies, 4 runs (36 atoms, 12 k-points): from 9.1 min (bands at 160 k-points) to 17 min (bands at 161 k-points) on 16 vCPUs (Intel Xeon), summing to 47 min.", "BoltzTraP2, band interpolation and Boltzmann transport, 3 runs (36 atoms, 23 bands): from 27 s (515 irreducible k-points) to 47 s (970 irreducible k-points) on 4 vCPUs (AMD EPYC), summing to 1.8 min.", "Together these used 14 vCPU-hours."]}}